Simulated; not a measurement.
{"formula": "Pr5Ga3", "space_group": "P4/ncc", "property": "optical response and colour of a metal", "method": {"name": "r²SCAN", "program": "our DFT code", "known_error": "In our tests on 21 metals, its reflectance near 633 nm missed the measured one by 4 percentage points in the median, but by 19 to 28 in copper, TiN and AuAl₂, and in an earlier test by 38 in VN."}, "notes": ["The spectrum is that of independent particles, without local fields or spin–orbit coupling. The free electrons' damping isn't calculated, but taken as 0.1 eV. The transitions between bands are smeared by 0.1 eV, and their lifetimes, which would smooth peaks and dips, are left out.", "The 4f electrons of Pr are held in the core, so every transition from or to them is missing.", "The remaining notes are on the crystal's structure and ground state.", "Pr is calculated as trivalent, with its 4f electrons held in the core, so their moment and levels are left out. Its PAW file is pslibrary's, regenerated with an added f projector that was set by agreement with VASP."], "caution": "Some of these results are doubtful; see the notes after them.", "values": {"unscreened_plasma_energy_of_free_electrons_eV": null, "reflectance_percent": null, "colour_CIELAB": null}, "structure": {"origin_choice": 2, "cell": {"a": 7.963, "c": 14.64}, "sites": [["Pr", "4c", 0.25, 0.25, 0.2164], ["Pr", "16g", 0.0636, 0.5912, 0.1038], ["Ga", "4c", 0.25, 0.25, 0.0041], ["Ga", "8f", 0.1325, 0.8675, 0.25]], "relaxed_in": "r²SCAN", "starting_structure": "a measured one from the Crystallography Open Database"}, "ground_state": {"method": "r²SCAN", "program": "our DFT code", "energy_above_hull_meV_per_atom": 0, "magnetic_order_without_4f_moments": "ferromagnetic", "kind_of_order_is_decided_in_this_method": false}, "notes_on_the_results": {"notes": ["Our DFT code's run for the spectrum lost most of the crystal's weak moments, so these figures aren't those of its magnetic state. They aren't given as values.", "The free electrons' plasma energy is 1.65 eV (1.8 across c and 1.4 along c). The plasmon is given for light polarised across c, where the crystal conducts best. That polarisation's ε₁ first rises through zero at 0.45 eV, but with an ε₂ of 68 that is too damped to count as a plasmon. The lowest zero that is sharp, or has little loss, is the plasmon at 12.65 eV.", "The transitions between bands give a mean ε₂ of 55 at 0.5 eV, 46 at 1 eV, 14 at 2 eV, 11 at 3 eV and 8.5 at 5 eV. For light polarised across c, their ε₂ is already over 1 at 0.3 eV, the lowest energy that is looked at, so no onset is given. A clear window, in which it stays under 1 just above the plasmon, is looked for only where the plasmon lies under 5 eV.", "At 633 nm (1.96 eV) the mean ε is −6.3 + 15i, so that −ε₁/ε₂ is 0.43, and a flat surface reflects 59%, as a mean over polarisations.", "It reflects 47% at 450 nm, 48% at 550 nm and 61% at 650 nm. In daylight that is a lightness L* of 76, with a* = 5 (red is positive and green negative) and b* = 4 (yellow is positive and blue negative), for a chroma of 7.", "An opaque piece absorbs 42% of sunlight (AM1.5G), and a free film 10 nm thick, with its ε averaged over directions, would pass 33% of daylight.", "A sphere of it in water, far smaller than the wavelength, has a cross-section for absorption, in μm² for each μm³, of 20 from 400 to 700 nm and 4.8 from 700 to 1350 nm, as means over photon energy. It has no strong, clear peak between 0.5 and 5 eV, but rises to 61 by 5 eV. The sphere's plasmon needs ε₁ near −3.5 and a small ε₂.", "From 800 to 2500 nm the transitions between bands give a mean ε₂ of 42. Within that range their ε₂ is 55 at 0.5 eV, 51 at 0.75 eV, 46 at 1 eV, 35 at 1.25 eV and 26 at 1.5 eV.", "From 4.12 eV to 4.35 eV, ε₁ is negative for one polarisation and positive for another. But to count as hyperbolic it has to be larger in size than ε₂ in both, and no such range is 0.05 eV wide. Within that stretch it comes nearest at 4.28 eV, where ε is 0.21 + 8.6i across c and −0.63 + 9.0i along c.", "The remaining notes are on the crystal's structure and ground state.", "Learned potentials relaxed some other structures of this formula and put them higher, and DFT didn't calculate them, so one may still be lower.", "The magnetic order is undecided, since the lowest states are too close to rank with confidence. DFT often gives a metal weak moments, outside its 4f shells, that the real one lacks, so this one's may not be real. In the real crystal, ordered 4f spins can induce such weak moments, and set their order."]}, "run_times": {"this_property": ["Our DFT code, r²SCAN single point with independent-particle optics (32 atoms, 100 k-points, 350 empty bands, k·p interpolation between the k-points, spin-polarised): 2.4 h on 16 vCPUs (AMD EPYC)."]}}